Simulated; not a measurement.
{"formula": "Ga2O3", "crystal": "β-Ga2O3", "space_group": "C2/m", "property": "how much a point defect lowers the lattice thermal conductivity", "of": {"defect": "Bi on Ga's site", "site": "4i (0.3412, 0, 0.1853)", "charge": 0, "unpaired_electrons": 0, "guest's_distance_from_that_site_in_r²SCAN_Å": 0.17, "masses_amu": {"Bi": 209.0, "Ga": 69.7}, "1e20_per_cm3_as_percent_of_the_atoms": 0.11}, "series": ["Defects on Ga's site in β-Ga2O3, at a charge of 0, as scatterers of heat", "Bi on Ga's site in β-Ga2O3, at each charge, as a scatterer of heat", "Bi on Ga's site in different crystals, at a charge of 0, as a scatterer of heat"], "method": {"programs": "VASP 6.6.1 for the forces, phono3py 4.13 for three-phonon scattering and the Boltzmann equation, FourPhonon 1.3 for four-phonon scattering, and our own scripts for the sum over the three lowest branches, isotope scattering (by Tamura's formula), relaxations, force constants and T-matrix", "steps": ["The defect's spin and starting structure were taken from a separate search of ours in VASP, among several structures. By that search's energies in r²SCAN, set against HSE06's band edges, this is its stable charge for Fermi levels from 2.12 to 4.2 eV above the valence-band top, in a gap of 4.2 eV.", "It was relaxed in r²SCAN in supercells of 90 and 160 sites, and from r²SCAN's structure in HSE06 and in PBEsol in 90, each at that method's own lattice constants. Its distances and stretching constants are given for the large supercell in r²SCAN, and for the small one in the other two.", "In each of those, force constants were calculated for the guest and its first neighbours, and for any far-moved or spin-bearing atoms and their neighbours, by moves of ±0.02 Å, with symmetry used for equivalent atoms. In r²SCAN's small supercell that was done for the nearest 17 atoms, out to about the second neighbours, and every method takes the outer ones' part from there. HSE06 and PBEsol take the change from the small supercell to the large one from r²SCAN. Further out, to about 9 Å, the change in the force constants comes from the defect's strain and the pure crystal's third-order constants.", "Each phonon's rate of scattering is the T-matrix's, which holds to all orders for one defect in an endless crystal (after Mingo and others, 2010). It's averaged over the defect's orientations, multiplied by the concentration, and added to the phonon's other rates. A rate that is given for a frequency is a weighted mean over the phonons within about 12% of it, each scaled to it as the fourth power (or within about 20% and as the square, for the pure crystal's). So near a sharp resonance it can be far from the rate at that very frequency. Mass and bonds interfere, so their separate parts don't add up to the whole. A resonance here is a frequency at which one scattering channel's phase shift rises through an odd multiple of π/2, where that channel scatters as strongly as it can. It may be sharp or very broad, and is counted only if the shift goes on by at least 0.1π before it falls back. The shifts are found with the crystal's spectrum smoothed over about 0.2% of its highest frequency, so a resonance that needs a sharper feature of that spectrum, such as a flat band's edge, isn't counted. In 200 tests on coarser grids of frequencies and wavevectors, 96% gave the same result within 3%. In the others the lowest resonance moved by up to 60%, or was found on only one grid.", "The pure crystal was relaxed in each method, at 0 K and with no thermal expansion. HSE06's was relaxed in r²SCAN with the hybrid's change in the forces and stress added, as found in a supercell of 90 atoms.", "Its harmonic force constants come from moving each atom by ±0.02 Å, in r²SCAN in a supercell of 160 atoms. HSE06's and PBEsol's are those, plus the method's own difference from r²SCAN in 90 atoms. Each supercell has one k-point, away from Γ, and a cutoff of 420 eV. The dipoles' long-range part has VASP's Born charges in PBEsol, and the electronic permittivity in r²SCAN from our DFT code. It's multiplied by 1.05 in HSE06 and 0.91 in PBEsol, as fitted to their distant force constants.", "Its third- and fourth-order constants were fitted to the forces in small, randomly shaken supercells, in r²SCAN and in PBEsol. HSE06 has no fit of its own. It takes r²SCAN's, with the third order multiplied by 0.99, the ratio of the two methods' cubic forces in one shaken supercell.", "The conductivity is the lattice's alone, with three-phonon, four-phonon and natural isotope scattering, and is a mean over directions unless one is named. Relaxation times were summed over a mesh of 2,990 wavevectors, except in the three lowest branches, which our own script summed over 6,000 distinct ones that crowd towards Γ. There the three- and four-phonon rates are interpolated, with the three-phonon ones near Γ calculated on meshes two and four times as fine. For longer waves than were calculated, both are taken to fall as the square of the frequency. What the full solution of the Boltzmann equation adds to the relaxation times' result was taken from a mesh of 126 wavevectors, and the tunnelling between branches was added."], "known_error": "This method missed our pass mark against measurements at 300 K. For 11 impurities that give few free carriers, r²SCAN's added thermal resistivity is typically off by a factor of 1.6, either way, where the mark was 1.5. The worst three are off by 2.5 to 3, and the conductivity itself typically by 22%. Of 21 pairs of their samples that differ clearly, 15 are in the right order. A twelfth impurity gave no result. No oxide is in that check. The change in the force constants is cut off beyond the nearest atoms, in every method alike. Against r²SCAN's own forces for a frozen sound wave, on ten dopants, that put the bonds' part of the scattering off by about 10% in the middle of the acoustic band, and by a typical factor of 1.5 (2.7 at worst) at the lowest frequencies tested, either way. Against published calculations of 12 defects, r²SCAN's added resistivity is within 40% for nine. For three shallow dopants it's about two to four times smaller than theirs, which we haven't explained."}, "results": {"r²SCAN": {"mean_conductivity_at_300_K_W_per_m_K": {"pure": 19.0, "1e17 per cm³": 19.0, "1e18 per cm³": 18.8, "1e19 per cm³": 17.4, "1e20 per cm³": 12.5, "1e21 per cm³": 6.23}, "defects_per_cm3_that_lower_it_by": {"a tenth": 1.3e+19, "half": 2.8e+20}, "with_1e20_defects_per_cm3": {"fall_at_300_K_percent": 34, "added_thermal_resistivity_at_300_K_m_K_per_kW": 27, "conductivity_at_300_K_with_part_of_the_scattering_W_per_m_K": {"the change of mass alone": 15.5, "the change of the bonds alone": 14.6}, "other_conductivities_W_per_m_K": {"along a, at 300 K": {"pure": 14.1, "with_defects": 9.25}, "along b, at 300 K": {"pure": 24.5, "with_defects": 16.4}, "across a and b, at 300 K": {"pure": 18.6, "with_defects": 12.0}, "at 200 K": {"pure": 32.5, "with_defects": 18.0}, "at 400 K": {"pure": 13.6, "with_defects": 9.81}, "at 600 K": {"pure": 8.71, "with_defects": 6.93}, "with boundaries that limit free paths to 20 nm, at 300 K": {"pure": 6.17, "with_defects": 5.03}, "with boundaries that limit free paths to 100 nm, at 300 K": {"pure": 10.2, "with_defects": 7.14}, "with boundaries that limit free paths to 1000 nm, at 300 K": {"pure": 15.0, "with_defects": 9.42}}, "below_which_half_of_the_heat_is_carried_by_relaxation_times_at_300_K": {"frequency_THz": {"pure": 2.3}, "free_path_nm": {"pure": 79}}, "mean_scattering_rates_of_phonons_at_300_K_per_ns": {"1 THz": {"by_the_defects": 3.6, "by_their_mass_alone": 0.39, "by_their_bonds_alone": 0.79, "in_the_pure_crystal": 16}, "1.5 THz": {"by_the_defects": 210, "by_their_mass_alone": 2.8, "by_their_bonds_alone": 7.4, "in_the_pure_crystal": 36}, "2 THz": {"by_the_defects": 97, "by_their_mass_alone": 18, "by_their_bonds_alone": 110, "in_the_pure_crystal": 63}, "3 THz": {"by_the_defects": 140, "by_their_mass_alone": 100, "by_their_bonds_alone": 69, "in_the_pure_crystal": 130}, "4 THz": {"by_the_defects": 76, "by_their_mass_alone": 53, "by_their_bonds_alone": 87, "in_the_pure_crystal": 210}, "6 THz": {"by_the_defects": 79, "by_their_mass_alone": 29, "by_their_bonds_alone": 65, "in_the_pure_crystal": 320}}}, "lowest_resonance": {"frequency_THz": 1.5}, "the_guest's_neighbours": [{"to": "1 O", "distance_Å": 2.23, "stretching_constant_eV_per_Å2": 7.1}, {"to": "2 O", "distance_Å": 2.25, "stretching_constant_eV_per_Å2": 6.7}, {"to": "1 O", "distance_Å": 2.32, "stretching_constant_eV_per_Å2": 3.8}, {"to": "2 O", "distance_Å": 2.37, "stretching_constant_eV_per_Å2": 3.0}], "Ga's_neighbours_in_the_pure_crystal": [{"to": "3 O", "distance_Å": 1.95, "stretching_constant_eV_per_Å2": 6.1}, {"to": "1 O", "distance_Å": 2.01, "stretching_constant_eV_per_Å2": 3.3}, {"to": "2 O", "distance_Å": 2.08, "stretching_constant_eV_per_Å2": 1.2}], "principal_stiffnesses_against_moving_that_atom_alone_eV_per_Å2": {"Bi": [14.2, 18.9, 21.6], "Ga in the pure crystal": [13.7, 18.4, 19.8]}}, "HSE06": {"mean_conductivity_at_300_K_W_per_m_K": {"pure": 16.4, "1e17 per cm³": 16.4, "1e18 per cm³": 16.3, "1e19 per cm³": 15.2, "1e20 per cm³": 11.4, "1e21 per cm³": 5.97}, "defects_per_cm3_that_lower_it_by": {"a tenth": 1.5e+19, "half": 3.6e+20}, "with_1e20_defects_per_cm3": {"fall_at_300_K_percent": 31, "added_thermal_resistivity_at_300_K_m_K_per_kW": 27, "conductivity_at_300_K_with_part_of_the_scattering_W_per_m_K": {"the change of mass alone": 13.6, "the change of the bonds alone": 13.2}, "other_conductivities_W_per_m_K": {"along a, at 300 K": {"pure": 12.1, "with_defects": 8.41}, "along b, at 300 K": {"pure": 20.9, "with_defects": 14.8}, "across a and b, at 300 K": {"pure": 16.3, "with_defects": 11.0}, "at 200 K": {"pure": 27.7, "with_defects": 16.4}, "at 400 K": {"pure": 11.8, "with_defects": 8.86}, "at 600 K": {"pure": 7.61, "with_defects": 6.27}, "with boundaries that limit free paths to 20 nm, at 300 K": {"pure": 5.65, "with_defects": 4.7}, "with boundaries that limit free paths to 100 nm, at 300 K": {"pure": 9.04, "with_defects": 6.58}, "with boundaries that limit free paths to 1000 nm, at 300 K": {"pure": 13.1, "with_defects": 8.65}}, "below_which_half_of_the_heat_is_carried_by_relaxation_times_at_300_K": {"frequency_THz": {"pure": 2.2}, "free_path_nm": {"pure": 74}}, "mean_scattering_rates_of_phonons_at_300_K_per_ns": {"1 THz": {"by_the_defects": 2.3, "by_their_mass_alone": 0.39, "by_their_bonds_alone": 0.55, "in_the_pure_crystal": 21}, "1.5 THz": {"by_the_defects": 180, "by_their_mass_alone": 2.8, "by_their_bonds_alone": 4.5, "in_the_pure_crystal": 47}, "2 THz": {"by_the_defects": 85, "by_their_mass_alone": 18, "by_their_bonds_alone": 64, "in_the_pure_crystal": 82}, "3 THz": {"by_the_defects": 140, "by_their_mass_alone": 110, "by_their_bonds_alone": 64, "in_the_pure_crystal": 160}, "4 THz": {"by_the_defects": 82, "by_their_mass_alone": 54, "by_their_bonds_alone": 91, "in_the_pure_crystal": 280}, "6 THz": {"by_the_defects": 84, "by_their_mass_alone": 30, "by_their_bonds_alone": 69, "in_the_pure_crystal": 380}}}, "lowest_resonance": {"frequency_THz": 1.5}, "the_guest's_neighbours": [{"to": "3 O", "distance_Å": 2.23, "stretching_constant_eV_per_Å2": 6.9}, {"to": "1 O", "distance_Å": 2.31, "stretching_constant_eV_per_Å2": 3.7}, {"to": "2 O", "distance_Å": 2.36, "stretching_constant_eV_per_Å2": 3.1}], "Ga's_neighbours_in_the_pure_crystal": [{"to": "2 O", "distance_Å": 1.94, "stretching_constant_eV_per_Å2": 5.8}, {"to": "1 O", "distance_Å": 1.94, "stretching_constant_eV_per_Å2": 5.4}, {"to": "1 O", "distance_Å": 2.01, "stretching_constant_eV_per_Å2": 3.1}, {"to": "2 O", "distance_Å": 2.08, "stretching_constant_eV_per_Å2": 0.8}], "principal_stiffnesses_against_moving_that_atom_alone_eV_per_Å2": {"Bi": [14.5, 19.0, 22.0], "Ga in the pure crystal": [13.3, 17.4, 19.4]}}, "PBEsol": {"mean_conductivity_at_300_K_W_per_m_K": {"pure": 17.2, "1e17 per cm³": 17.2, "1e18 per cm³": 17.0, "1e19 per cm³": 15.8, "1e20 per cm³": 11.5, "1e21 per cm³": 5.69}, "defects_per_cm3_that_lower_it_by": {"a tenth": 1.4e+19, "half": 2.9e+20}, "with_1e20_defects_per_cm3": {"fall_at_300_K_percent": 33, "added_thermal_resistivity_at_300_K_m_K_per_kW": 29, "conductivity_at_300_K_with_part_of_the_scattering_W_per_m_K": {"the change of mass alone": 14.1, "the change of the bonds alone": 13.3}, "other_conductivities_W_per_m_K": {"along a, at 300 K": {"pure": 12.5, "with_defects": 8.3}, "along b, at 300 K": {"pure": 22.4, "with_defects": 15.2}, "across a and b, at 300 K": {"pure": 16.8, "with_defects": 10.9}, "at 200 K": {"pure": 29.1, "with_defects": 16.3}, "at 400 K": {"pure": 12.3, "with_defects": 8.98}, "at 600 K": {"pure": 7.93, "with_defects": 6.36}, "with boundaries that limit free paths to 20 nm, at 300 K": {"pure": 5.83, "with_defects": 4.79}, "with boundaries that limit free paths to 100 nm, at 300 K": {"pure": 9.48, "with_defects": 6.73}, "with boundaries that limit free paths to 1000 nm, at 300 K": {"pure": 13.8, "with_defects": 8.79}}, "below_which_half_of_the_heat_is_carried_by_relaxation_times_at_300_K": {"frequency_THz": {"pure": 2.2}, "free_path_nm": {"pure": 72}}, "mean_scattering_rates_of_phonons_at_300_K_per_ns": {"1 THz": {"by_the_defects": 5.6, "by_their_mass_alone": 0.46, "by_their_bonds_alone": 1.2, "in_the_pure_crystal": 18}, "1.5 THz": {"by_the_defects": 150, "by_their_mass_alone": 3.5, "by_their_bonds_alone": 12, "in_the_pure_crystal": 40}, "2 THz": {"by_the_defects": 120, "by_their_mass_alone": 25, "by_their_bonds_alone": 110, "in_the_pure_crystal": 70}, "3 THz": {"by_the_defects": 110, "by_their_mass_alone": 90, "by_their_bonds_alone": 76, "in_the_pure_crystal": 140}, "4 THz": {"by_the_defects": 71, "by_their_mass_alone": 47, "by_their_bonds_alone": 78, "in_the_pure_crystal": 230}, "6 THz": {"by_the_defects": 79, "by_their_mass_alone": 25, "by_their_bonds_alone": 65, "in_the_pure_crystal": 350}}}, "lowest_resonance": {"frequency_THz": 1.4}, "the_guest's_neighbours": [{"to": "1 O", "distance_Å": 2.23, "stretching_constant_eV_per_Å2": 7.0}, {"to": "2 O", "distance_Å": 2.24, "stretching_constant_eV_per_Å2": 6.8}, {"to": "1 O", "distance_Å": 2.32, "stretching_constant_eV_per_Å2": 3.8}, {"to": "2 O", "distance_Å": 2.36, "stretching_constant_eV_per_Å2": 3.4}], "Ga's_neighbours_in_the_pure_crystal": [{"to": "3 O", "distance_Å": 1.95, "stretching_constant_eV_per_Å2": 5.7}, {"to": "1 O", "distance_Å": 2.02, "stretching_constant_eV_per_Å2": 3.2}, {"to": "2 O", "distance_Å": 2.08, "stretching_constant_eV_per_Å2": 1.2}], "principal_stiffnesses_against_moving_that_atom_alone_eV_per_Å2": {"Bi": [13.7, 18.3, 21.0], "Ga in the pure crystal": [12.6, 16.7, 18.4]}}}, "agreement": "At 300 K, 1e20 of these defects per cm³ lower the mean conductivity by 34% in r²SCAN, 31% in HSE06 and 33% in PBEsol. So the methods agree closely on the added resistivity, whose largest value is 1.08 times the smallest. Beside that of the Ga that it replaces, the guest's mean stiffness is 5% higher in r²SCAN, 11% higher in HSE06 and 11% higher in PBEsol. In every method the changes of mass and of the bonds scatter about equally. The lowest resonance is at 1.5 THz in r²SCAN, 1.5 THz in HSE06 and 1.4 THz in PBEsol.", "structure": {"host": {"cell_in_Å": {"r²SCAN": {"a": 12.276, "b": 3.047, "c": 5.822, "β": 103.8}, "HSE06": {"a": 12.285, "b": 3.042, "c": 5.807, "β": 103.736}, "PBEsol": {"a": 12.273, "b": 3.049, "c": 5.811, "β": 103.733}}, "sites_in_r²SCAN": [["Ga", "4i", 0.0907, 0.0, 0.295], ["Ga", "4i", 0.3412, 0.0, 0.1853], ["O", "4i", 0.1647, 0.0, 0.6094], ["O", "4i", 0.1733, 0.0, 0.0629], ["O", "4i", 0.4963, 0.0, 0.7561]], "starting_structure": "a measured one from the Crystallography Open Database"}, "the_guest's_place_in_r²SCAN_as_fractions_of_the_cell": [0.35, 0.0, 0.214], "nearby_atoms_in_r²SCAN_in_Å_from_the_guest_with_x_along_a_and_y_in_the_plane_of_a_and_b": [["Bi", 0.0, 0.0, 0.0], ["O", 2.21, 0.0, 0.24], ["O", -0.56, -1.84, 1.16], ["O", -0.56, 1.84, 1.16], ["O", -2.12, 0.0, -0.94], ["O", 0.08, -1.7, -1.64], ["O", 0.08, 1.7, -1.64], ["O", 1.03, 0.0, 2.94], ["Ga", -0.05, 3.13, -0.18], ["Ga", -0.05, -3.13, -0.17], ["Ga", 0.06, -1.59, 2.87], ["Ga", 0.06, 1.59, 2.87], ["Ga", -1.82, -1.55, -2.29], ["Ga", -1.82, 1.55, -2.29]]}, "notes": {"on all the methods": ["These values are for this defect alone, spread at random, with no clusters or precipitates. The higher concentrations may be far more than the crystal can dissolve.", "Spin–orbit coupling is left out.", "In r²SCAN, the added resistivity at 1e20 per cm³ changes by 3.9% without the finest mesh of wavevectors, by relaxation times, and by 0.21% if the second neighbours' own force constants come from the strain alone.", "One of the pure crystal's shear moduli can be found from its long waves in two ways, which elasticity requires to agree. As speeds of sound, they differ by 8% in r²SCAN, probably from errors in the supercell's most distant force constants. ", "The pure crystal's own force constants and scattering rates were calculated once beforehand, in 1,291 core-hours, which the runs below leave out."]}, "run_times": ["r²SCAN relaxation in VASP, 2 runs (90 atoms): 242 to 1,661 s each on 16 vCPUs (AMD EPYC, Intel Xeon).", "r²SCAN force constants in VASP, 6 runs (90 atoms): 1,496 to 2,507 s each on 16 vCPUs (AMD EPYC).", "the change in the force constants, and the supercell's stability, 4 runs: 2 s each on 4 vCPUs (AMD EPYC, Intel Xeon).", "r²SCAN relaxation in VASP (160 atoms): 1,832 s on 32 vCPUs (AMD EPYC).", "r²SCAN force constants in VASP, 8 runs (160 atoms): 2,067 to 2,590 s each on 32 vCPUs (AMD EPYC, Intel Xeon).", "the T-matrix, and the Boltzmann equation in phono3py, 3 runs: 141 to 173 s each on 16 vCPUs (AMD EPYC).", "the scattering's phase shifts, for any resonances, 3 runs: 58 to 81 s each on 16 vCPUs (AMD EPYC, Intel Xeon).", "HSE06 relaxation in VASP, 2 runs (90 atoms): 682 to 2,757 s each on 32 vCPUs (Intel Xeon).", "HSE06 force constants in VASP, 6 runs (90 atoms): 3,117 to 5,072 s each on 32 vCPUs (AMD EPYC, Intel Xeon).", "PBEsol relaxation in VASP (90 atoms): 527 s on 16 vCPUs (AMD EPYC).", "PBEsol force constants in VASP, 2 runs (90 atoms): 727 to 3,499 s each on 16 vCPUs (AMD EPYC)."]}